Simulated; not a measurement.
{"formula": "Ca4Al6O12S", "space_group": "I-43m", "property": "infrared spectrum", "method": {"name": "r²SCAN, from the harmonic vibrations at Γ and the Born charges", "program": "dft", "known_error": "In our tests of r²SCAN on 200 measured infrared and Raman lines of 41 crystals, half of the frequencies were within 1.6% and nine in ten within 7%, soft ones worst, but no intensity was compared with a measurement."}, "notes": ["By symmetry, the optical modes are 3A1 + 5E, seen in Raman spectra alone; 10T2, seen in both Raman and infrared spectra; and 2A2 + 7T1, seen in neither.", "Only a few kinds of bond are examined in naming a mode's motion, so it may also stretch others.", "The lines are at their harmonic, transverse frequencies. Stability away from Γ wasn't calculated. Intensities are areas, averaged over directions and for a mole of the formula as it's written. A relative one has the largest as 100, and is null where symmetry forbids the line. Only the main shares of the kinetic energy are given.", "The remaining notes are on the crystal's structure and ground state.", "The gap in r²SCAN is typically 20 to 30% too narrow, by our tests."], "values": {"infrared_active_lines": 10, "strongest_line_cm-1": 831, "its_intensity_km_per_mol": 6111, "total_intensity_km_per_mol": 13422, "highest_polar_longitudinal_frequency_cm-1": 910, "lines": [{"frequency_cm-1": 64, "symmetry": "T1", "relative_intensity": null, "raman_active": false, "kinetic_energy": "O 47%, Ca 38%, Al 15%"}, {"frequency_cm-1": 94, "symmetry": "T2", "relative_intensity": 6, "raman_active": true, "kinetic_energy": "O 63%, Ca 29%"}, {"frequency_cm-1": 155, "symmetry": "T2", "relative_intensity": 0, "raman_active": true, "kinetic_energy": "S 40%, Ca 36%"}, {"frequency_cm-1": 178, "symmetry": "A1", "relative_intensity": null, "raman_active": true, "kinetic_energy": "Ca 59%, O 41%"}, {"frequency_cm-1": 186, "symmetry": "A2", "relative_intensity": null, "raman_active": false, "kinetic_energy": "Al 73%, O 27%"}, {"frequency_cm-1": 190, "symmetry": "E", "relative_intensity": null, "raman_active": true, "kinetic_energy": "Ca 95%"}, {"frequency_cm-1": 194, "symmetry": "T1", "relative_intensity": null, "raman_active": false, "kinetic_energy": "O 61%, Ca 24%, Al 15%"}, {"frequency_cm-1": 225, "symmetry": "T2", "relative_intensity": 4, "raman_active": true, "kinetic_energy": "O 49%, Ca 34%"}, {"frequency_cm-1": 246, "symmetry": "T2", "relative_intensity": 17, "raman_active": true, "kinetic_energy": "S 42%, Ca 41%, O 17%"}, {"frequency_cm-1": 269, "symmetry": "E", "relative_intensity": null, "raman_active": true, "kinetic_energy": "O 84%, Al 16%"}, {"frequency_cm-1": 278, "symmetry": "A1", "relative_intensity": null, "raman_active": true, "kinetic_energy": "O 63%, Ca 37%"}, {"frequency_cm-1": 286, "symmetry": "T1", "relative_intensity": null, "raman_active": false, "kinetic_energy": "Al 41%, O 37%, Ca 21%"}, {"frequency_cm-1": 313, "symmetry": "T2", "relative_intensity": 0, "raman_active": true, "kinetic_energy": "O 66%, Al 17%, Ca 16%"}, {"frequency_cm-1": 403, "symmetry": "T1", "relative_intensity": null, "raman_active": false, "kinetic_energy": "Al 45%, O 39%, Ca 15%"}, {"frequency_cm-1": 415, "symmetry": "T2", "relative_intensity": 43, "raman_active": true, "kinetic_energy": "O 53%, Al 43%"}, {"frequency_cm-1": 436, "symmetry": "T2", "relative_intensity": 0, "raman_active": true, "kinetic_energy": "O 59%, Al 30%"}, {"frequency_cm-1": 477, "symmetry": "E", "relative_intensity": null, "raman_active": true, "kinetic_energy": "O 63%, Al 32%"}, {"frequency_cm-1": 517, "symmetry": "A1", "relative_intensity": null, "raman_active": true, "kinetic_energy": "O 96%"}, {"frequency_cm-1": 550, "symmetry": "T1", "relative_intensity": null, "raman_active": false, "kinetic_energy": "O 64%, Al 35%"}, {"frequency_cm-1": 564, "symmetry": "E", "relative_intensity": null, "raman_active": true, "kinetic_energy": "O 62%, Al 38%"}, {"frequency_cm-1": 660, "symmetry": "T2", "relative_intensity": 27, "raman_active": true, "kinetic_energy": "Al 66%, O 34%", "motion": "stretches Al–O"}, {"frequency_cm-1": 702, "symmetry": "T2", "relative_intensity": 21, "raman_active": true, "kinetic_energy": "Al 62%, O 38%", "motion": "stretches Al–O"}, {"frequency_cm-1": 803, "symmetry": "A2", "relative_intensity": null, "raman_active": false, "kinetic_energy": "O 73%, Al 27%", "motion": "stretches Al–O"}, {"frequency_cm-1": 831, "symmetry": "T2", "relative_intensity": 100, "raman_active": true, "kinetic_energy": "O 73%, Al 27%", "motion": "stretches Al–O"}, {"frequency_cm-1": 850, "symmetry": "T1", "relative_intensity": null, "raman_active": false, "kinetic_energy": "O 73%, Al 27%", "motion": "stretches Al–O"}, {"frequency_cm-1": 874, "symmetry": "E", "relative_intensity": null, "raman_active": true, "kinetic_energy": "O 86%", "motion": "stretches Al–O"}, {"frequency_cm-1": 894, "symmetry": "T1", "relative_intensity": null, "raman_active": false, "kinetic_energy": "O 78%, Al 21%", "motion": "stretches Al–O"}]}, "structure": {"cell": {"a": 9.023}, "sites": [["Ca", "8c", 0.1777, 0.1777, 0.1777], ["Al", "12d", 0.25, 0.5, 0], ["O", "24g", 0.1461, 0.1461, 0.4253], ["S", "2a", 0, 0, 0]], "relaxed_in": "r²SCAN", "starting_structure": "a calculated one from the Materials Project"}, "ground_state": {"method": "r²SCAN", "program": "dft", "energy_above_hull_meV_per_atom": 11, "magnetic_order": "none"}, "notes_on_the_results": {"notes": ["The Born charges, as means over directions and each element's atoms, are 2.20 for Ca, 2.49 for Al, −1.82 for O and −1.84 for S. A line's dipole needn't follow from the mean Born charges, since their principal values run from −2.27 to −1.29 for O. A flat surface's strongest phonon polariton, at which the permittivity is −1, lies at 886 cm⁻¹."]}, "run_times": {"this_property": ["r²SCAN DFPT Γ-point phonons, permittivity and Born charges with their ground state (23 atoms, 3×3×3 k-mesh, further k-points of its own for the field's response): 42 s on 16 vCPUs (AMD EPYC)."]}}